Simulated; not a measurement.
{"formula": "Ba2CrSe4", "space_group": "Pnma", "property": "orbital make-up of the electronic states", "method": {"name": "r²SCAN+rVV10, with Löwdin's projections of the states", "program": "our DFT code", "known_error": "In our tests on 61 crystals, our DFT code and VASP agreed within 0.05 eV on a centre and 1 point on a share nine times in ten, but another choice of orbitals often changes a share by 10 to 60% of itself, and typically moves a centre by 0.1 eV, or by 0.3 for an early metal's d and 0.7 for a metal's p."}, "notes": ["Our DFT code projects the states on free atoms' orbitals, made orthogonal by Löwdin's method, and our own script averages over energy, so counts and shares are approximate.", "A shell's centre is the mean energy of the middle 80% of its filled states, over all its element's atoms, and its marks are the means around their 10% and 90% points. Its count includes its share of the bonds, so a formally empty shell has one too.", "Energies are from the valence-band top, and states are counted down to −17 eV. A shell may have gaps between its marks, so its centre is a mean and needn't be a level. Weight in a distant band can pull a mark far out, and the centre too.", "The shares of the highest filled and the lowest empty state are means over any states that are degenerate with them. Those within 0.3 eV can differ, since a flatter band nearby can outweigh that state.", "The rest of the states lies in shells that aren't named, such as most elements' outer s, or in no orbital, as between the atoms. Most metals' empty p shells aren't projected on, so their neighbours' counts and shares take in part of that weight.", "The empty d shell of Ba is projected on for the shares, and not for the counts.", "The d shell of Ba is wide enough to take in part of the neighbours' states, so its weight in the filled states can be too high.", "These states are calculated without spin–orbit coupling, which would split Ba 5p and Se 4p.", "The remaining notes are on the crystal's structure and ground state.", "Without a U, the gap in r²SCAN+rVV10 of a compound with moments on an open d shell can be several times too narrow.", "r²SCAN+rVV10 can choose the wrong magnetic order, or give one to a crystal that really has none."], "values": {"filled_shells": {"Ba 5p": {"electrons_per_atom": 6.0, "centre_eV": -13.24, "lower_mark_eV": -13.8, "upper_mark_eV": -12.2}, "Cr 3d": {"electrons_per_atom": 4.9, "centre_eV": -2.65, "lower_mark_eV": -4.8, "upper_mark_eV": -0.7}, "Se 4p": {"electrons_per_atom": 4.9, "centre_eV": -2.55, "lower_mark_eV": -4.0, "upper_mark_eV": -1.0}}, "shares_within_0.3_eV_of_the_valence_band_top_percent": {"Se 4p": 56, "Cr 3d": 35, "Ba 5d": 5, "the rest": 3}, "shares_within_0.3_eV_of_the_conduction_band_bottom_percent": {"Cr 3d": 50, "Se 4p": 35, "Ba 5d": 8, "the rest": 7}, "shares_of_the_highest_filled_state_percent": {"Se 4p": 61, "Cr 3d": 32, "Ba 5d": 5, "the rest": 3}, "shares_of_the_lowest_empty_state_percent": {"Cr 3d": 43, "Se 4p": 39, "Ba 5d": 14, "the rest": 5}, "other_spins_edge_below_the_valence_band_top_eV": 0.67, "other_spins_edge_above_the_conduction_band_bottom_eV": 0.85, "top_and_bottom_have_opposite_spins": false}, "structure": {"cell": {"a": 9.486, "b": 6.935, "c": 12.463}, "sites": [["Ba", "4c", 0.0327, 0.25, 0.1637], ["Ba", "4c", 0.3613, 0.25, 0.8985], ["Cr", "4c", 0.2657, 0.25, 0.5696], ["Se", "4c", 0.0051, 0.25, 0.8932], ["Se", "4c", 0.2017, 0.25, 0.3921], ["Se", "8d", 0.1582, 0.512, 0.6417]], "relaxed_in": "r²SCAN+rVV10", "starting_structure": "a calculated one from the Alexandria database"}, "ground_state": {"method": "r²SCAN+rVV10", "program": "our DFT code", "energy_above_hull_meV_per_atom": 69, "magnetic_order": "ferromagnetic"}, "notes_on_the_results": {"notes": ["The highest energy at which Ba 5p holds most of the states is −12.84 eV, with no empty range between that and the next filled states."]}, "run_times": {"this_property": ["Our DFT code, r²SCAN+rVV10 single point with density of states, 2 runs (28 atoms, 45 k-points, 240-point k-mesh for the density of states, spin-polarised): 4.4 to 4.5 min each on 16 vCPUs (AMD EPYC).", "Of these, the runs added for the analysis of the shells (methods run: r²SCAN+rVV10) used 71 vCPU-minutes.", "Of these, the runs added for the analysis of the band edges (methods run: r²SCAN+rVV10) used 72 vCPU-minutes.", "A calculation may also rest on runs that weren't added for it."]}}